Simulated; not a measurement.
{"formula": "Cd2GeP4", "space_group": "Pnma", "property": "point defect", "of": {"defect": "Cd vacancy"}, "method": {"name": "r²SCAN supercell at one k-point, searched from several starting structures in PBEsol, corrected for its size, and set against HSE06's band edges", "program": "VASP 6.6.1, with our DFT code for the band edges and the permittivity, and pydefect 0.10.1 for the correction"}, "notes": ["Charges from +2 to −2 were calculated, in a supercell of 56 atoms whose images lie 10.0 Å apart. There, at one mean-value k-point, away from Γ, VASP relaxed eleven defect structures with PBEsol, and then, with r²SCAN, the best at each charge that the defect held. A relaxation stops, often at its first step in the second functional, once it is predicted to gain under 4 meV more in the first or 8 meV in the second, and that gain is counted. One that runs out of steps may have up to 50 meV left. The size correction (after Kumagai and Oba) uses a static permittivity of 13.5 to 15.4 by axis.", "Two or more of the vacancy's holes can bond the anions around it in many ways, and the search began from few of those. In our tests on cations' vacancies a wider one lowered some states by over 1 eV, and changed the stable charges of 25 of 38, mostly by adding a positive one low in the gap. So at the charges that hold that many holes the energy may be too high, and a stable charge or a level may be missing or wrong."], "caution": "Some of these results are doubtful; see the notes after them.", "structure": {"cell": {"a": 7.056, "b": 7.043, "c": 12.35}, "sites": [["Cd", "8d", 0.0914, 0.0185, 0.1331], ["Ge", "4c", 0.418, 0.25, 0.9206], ["P", "4c", 0.0959, 0.25, 0.4168], ["P", "4c", 0.0992, 0.25, 0.9621], ["P", "8d", 0.0433, 0.5151, 0.6708]], "relaxed_in": "r²SCAN", "starting_structure": "a guess, made by putting other elements into another crystal's structure, and relaxing or resizing it with learned potentials"}, "values": {"host_band_gap_eV": 1.26, "stable_charges": [0, -1, -2], "further_charges_may_be_stable": true, "transition_levels": [{"charges": "0/-1", "above_valence_band_eV": 0.04, "below_conduction_band_eV": 1.22, "kind": "shallow acceptor"}, {"charges": "-1/-2", "above_valence_band_eV": 0.16, "below_conduction_band_eV": 1.1, "kind": "shallow acceptor"}], "formation_energy_with_fermi_level_at_valence_band_top_eV": {"0": 1.95, "-1": 1.99, "-2": 2.15}, "formation_energy_with_fermi_level_in_mid_gap_eV": 0.89, "growth_for_these_energies": {"favours_the_defect": "most", "chemical_potentials_from_elements_at_0_K_eV": {"Cd": -0.51}, "in_equilibrium_with": ["the phases into which the crystal would decompose, in its place", "solid CdP₂ from the Materials Project", "solid CdP₄ from the Materials Project"]}, "opposite_growth": {"chemical_potentials_from_elements_at_0_K_eV": {"Cd": -0.07}, "in_equilibrium_with": ["the phases into which the crystal would decompose, in its place", "solid CdP₂ from the Materials Project", "solid Cd₃P₂ from the Materials Project"], "adds_to_formation_energy_eV": 0.44}}, "ground_state": {"method": "r²SCAN", "program": "our DFT code", "energy_above_hull_meV_per_atom": 31, "magnetic_order": "none"}, "notes_on_the_results": {"notes": ["Aligned by the mean electrostatic potential, HSE06's valence-band top lies 0.24 eV below r²SCAN's, and its conduction-band bottom 0.16 eV above r²SCAN's, whose gap is 0.87 eV with the supercell's settings. Unless it is said below, a deep level stays put while those edges move, so its depth changes by that edge's shift.", "The level (0/−1) is shallow: no deeper state of its hole was found by a search that began in PBEsol, and a hydrogen-like model with a calculated band mass of 0.62 free-electron masses binds it by roughly 0.04 eV. The level (−1/−2) is shallow: no deeper state of its hole was found by a search that began in PBEsol, and a hydrogen-like model with a calculated band mass of 0.62 free-electron masses binds it by roughly 0.16 eV.", "At a charge of −2, its 4 nearest P (at first 2.60 to 2.67 Å away) move by up to 0.1 Å outwards and 0.2 Å inwards.", "These energies put the crystal 31 meV per atom above its competing phases of other formulas, so it is taken as level with them, which narrows the chemical potentials' range or fixes them.", "With the Fermi level less than 0.19 eV below the conduction-band bottom its energy is below zero, so it would form until it had pushed the Fermi level back.", "The remaining notes are on the crystal's structure and ground state.", "At its size, the gap in r²SCAN is typically 20 to 40% too narrow, by our tests, and can be under half the real one."], "on_the_method": {"known_error": "This sort of defect wasn't checked systematically, but donors' levels deeper than 0.1 eV were 0.4 eV from measured ones on average, and anion vacancies' 0.6 eV; formation energies were 0.5 eV off for Schottky and Frenkel pairs, nearly all in halides, and a like calculation of neutral oxygen vacancies was 0.8 eV off."}}, "run_times": {"this_property": ["Our DFT code, r²SCAN single point (28 atoms, 18 k-points): 19 s on 4 vCPUs (AMD EPYC).", "Our DFT code, HSE06 single point with band energies (28 atoms, 24 k-points, bands at 6 k-points): 4.4 min on 32 vCPUs (AMD EPYC).", "Our DFT code, r²SCAN single point with band energies (28 atoms, 32 k-points, bands at 4 k-points): 36 s on 4 vCPUs (AMD EPYC).", "Our DFT code, r²SCAN DFPT Γ-point phonons, permittivity and Born charges with their ground state (28 atoms, 48 k-points, 320-point k-mesh for the density and further k-points of its own for the field's response): 7.6 min on 16 vCPUs (AMD EPYC).", "pydefect, finite-size charge corrections, 9 runs: 2 s each on 4 vCPUs (Intel Xeon), summing to 18 s.", "Its runs, timed or not, include those on the perfect crystal, and any on an element, but not those behind its hull of competing phases."]}}